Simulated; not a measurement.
{"series": "SiIOC(CH3)(CHC(CH3)(O))* → SiOC(CH3)(CHC(CH3)(O))* + I*, on the clean faces of conductors", "what_changes": "the face", "about": "These values are gathered from the members' own records, and the series may have further members that aren't given here. A pair of members is compared in the methods that have both. The methods disagree on it if two put it in opposite orders, each by more than any stated margin, and it's otherwise too close to tell if one is within that margin. Signs are counted likewise. A percentage is null where the mean size is within the margin. Agreement between methods doesn't show that they're right.", "quantities": [{"quantity": "the reaction's energy, in eV", "methods_and_checks": ["Plane-wave PAW DFT. rev-vdW-DF2 made the structures and vibrations, from starts that learned potentials proposed, and r²SCAN+rVV10, optB88-vdW and RPBE are single points on those structures. optB88-vdW is close kin to rev-vdW-DF2, so their agreement shows little, and RPBE has no dispersion, so it binds large fragments too weakly. A star marks what is adsorbed. Each fragment is alone in its cell on a clean face, where a film that grows is crowded and rough. Energies are electronic, with no zero-point energy unless they say so. Against 9 binding energies of H, O and small molecules on Ru, Rh and Ir, derived from measurements, the mean absolute error was 0.33 eV (29% of the mean size) in rev-vdW-DF2, 0.49 (43%) in r²SCAN+rVV10, 0.33 (29%) in optB88-vdW and 0.29 (25%) in RPBE. In rev-vdW-DF2, all of them were too strong. RPBE's error is mostly that of NH₃ and two alkanes, which it binds too weakly or not at all. In rev-vdW-DF2, 7 differences between them of over 0.2 eV (0.61 on average) were 25% off, and 100% had the right sign. So rev-vdW-DF2 missed our pass mark (0.2 eV and 25%, with differences under 50% off and 85% right in sign). Trends between faces are barely tested. No measured case had a halogen, a precursor or a large ligand, or was on Mo or a compound."], "members": [{"member": "CoSi(100)", "rev-vdW-DF2": 0.32, "r²SCAN+rVV10": 0.37, "optB88-vdW": 0.3, "RPBE": 0.09}, {"member": "CoSi₂(110)", "rev-vdW-DF2": 0.1, "r²SCAN+rVV10": 0.01, "optB88-vdW": 0.22, "RPBE": -0.18}, {"member": "CoSi₂(111)", "rev-vdW-DF2": 0.07, "r²SCAN+rVV10": -0.03, "optB88-vdW": 0.15, "RPBE": -0.59}, {"member": "CsCl-type RuSi(110)", "rev-vdW-DF2": -0.03, "r²SCAN+rVV10": 0.0, "optB88-vdW": 0.02, "RPBE": -0.32}, {"member": "IrSi(011)", "rev-vdW-DF2": 0.4, "r²SCAN+rVV10": 0.46, "optB88-vdW": 0.33, "RPBE": 0.24}, {"member": "MnP-type RhSi(011)", "rev-vdW-DF2": 0.49, "r²SCAN+rVV10": 0.56, "optB88-vdW": 0.49, "RPBE": 0.48}, {"member": "NiSi(010)", "rev-vdW-DF2": 0.06, "r²SCAN+rVV10": 0.08, "optB88-vdW": 0.02, "RPBE": -0.13}, {"member": "NiSi(111)", "note": "SiOC(CH3)(CHC(CH3)(O))* moves an atom of the slab by 0.92 Å, so it doesn't simply lie on the face as that was cut.", "rev-vdW-DF2": -0.38, "r²SCAN+rVV10": -0.43, "optB88-vdW": -0.4, "RPBE": -0.78}, {"member": "NiSi₂(111)", "rev-vdW-DF2": -0.05, "r²SCAN+rVV10": -0.01, "optB88-vdW": -0.08, "RPBE": -0.11}, {"member": "PtSi(011)", "rev-vdW-DF2": -0.04, "r²SCAN+rVV10": 0.03, "optB88-vdW": 0.0, "RPBE": -0.08}, {"member": "ScSi(010)", "rev-vdW-DF2": -0.9, "r²SCAN+rVV10": -1.0, "optB88-vdW": -0.91, "RPBE": -1.06}], "agreement": {"margin": 0.05, "all methods but RPBE": {"on_each_member's_sign": {"agree": 5, "disagree": 0, "too_close_to_tell": 6}, "on_each_pair's_order": {"agree": 40, "disagree": 3, "too_close_to_tell": 12}}, "all methods": {"on_each_member's_sign": {"agree": 5, "disagree": 3, "too_close_to_tell": 3}, "on_each_pair's_order": {"agree": 39, "disagree": 8, "too_close_to_tell": 8}}, "r²SCAN+rVV10 against rev-vdW-DF2": {"on_each_member's_sign": {"agree": 6, "disagree": 0, "too_close_to_tell": 5}, "on_each_pair's_order": {"agree": 42, "disagree": 1, "too_close_to_tell": 12}, "mean_difference": 0.0, "mean_absolute_difference_as_percent_of_the_mean_size": 23.9, "mean_absolute_difference_in_changes_between_members_as_percent_of_their_mean_size": 19.0}, "optB88-vdW against rev-vdW-DF2": {"on_each_member's_sign": {"agree": 7, "disagree": 0, "too_close_to_tell": 4}, "on_each_pair's_order": {"agree": 46, "disagree": 0, "too_close_to_tell": 9}, "mean_difference": 0.00909, "mean_absolute_difference_as_percent_of_the_mean_size": 16.9, "mean_absolute_difference_in_changes_between_members_as_percent_of_their_mean_size": 15.7}, "RPBE against rev-vdW-DF2": {"on_each_member's_sign": {"agree": 5, "disagree": 3, "too_close_to_tell": 3}, "on_each_pair's_order": {"agree": 42, "disagree": 5, "too_close_to_tell": 8}, "mean_difference": -0.225, "mean_absolute_difference_as_percent_of_the_mean_size": 87.3, "mean_absolute_difference_in_changes_between_members_as_percent_of_their_mean_size": 49.2}}}, {"quantity": "the barrier, as the rise from the reactants to the highest of them, the top and the products, in eV", "methods_and_checks": ["Plane-wave PAW DFT. rev-vdW-DF2 made the structures and vibrations, from starts that learned potentials proposed, and r²SCAN+rVV10, optB88-vdW and RPBE are single points on those structures. optB88-vdW is close kin to rev-vdW-DF2, so their agreement shows little, and RPBE has no dispersion, so it binds large fragments too weakly. A star marks what is adsorbed. Each fragment is alone in its cell on a clean face, where a film that grows is crowded and rough. Energies are electronic, with no zero-point energy unless they say so. Against 15 barriers of small molecules on Ru, Rh, Ir and NiAl, derived from measurements (three are those of functionals that match molecular beams, one of them RPBE), the mean absolute error was 0.41 eV (46% of the mean size) in rev-vdW-DF2, 0.50 (55%) in r²SCAN+rVV10, 0.35 (39%) in optB88-vdW and 0.16 (18%) in RPBE. On average rev-vdW-DF2 put the 7 from the gas 0.56 eV (77%) too low, the 5 splittings on the surface 0.29 eV (31%) too low and the 3 recombinations 0.28 eV (22%) too high. In rev-vdW-DF2, 29 differences between them of over 0.2 eV (0.87 on average) were 58% off, and 86% had the right sign. So rev-vdW-DF2 missed our pass mark (0.2 eV and 25%, with differences under 50% off and 85% right in sign). RPBE met it. Trends between faces are barely tested. No measured case had a halogen, a precursor or a large ligand, or was on Mo or a silicide."], "members": [{"member": "CoSi(100)", "rev-vdW-DF2": 0.72, "r²SCAN+rVV10": 0.78, "optB88-vdW": 0.69, "RPBE": 0.57}, {"member": "CoSi₂(110)", "rev-vdW-DF2": 0.36, "r²SCAN+rVV10": 0.41, "optB88-vdW": 0.35, "RPBE": 0.38}, {"member": "CoSi₂(111)", "rev-vdW-DF2": 0.6, "r²SCAN+rVV10": 0.73, "optB88-vdW": 0.55, "RPBE": 0.65}, {"member": "CsCl-type RuSi(110)", "rev-vdW-DF2": 0.24, "r²SCAN+rVV10": 0.55, "optB88-vdW": 0.22, "RPBE": 0.76}, {"member": "IrSi(011)", "rev-vdW-DF2": 0.73, "r²SCAN+rVV10": 0.93, "optB88-vdW": 0.62, "RPBE": 0.76}, {"member": "MnP-type RhSi(011)", "rev-vdW-DF2": 0.82, "r²SCAN+rVV10": 0.94, "optB88-vdW": 0.79, "RPBE": 0.81}, {"member": "NiSi(010)", "note": "On a rigid slab the saddle has no imaginary mode, so its lowest one is left out of the rates.", "rev-vdW-DF2": 0.75, "r²SCAN+rVV10": 0.8, "optB88-vdW": 0.7, "RPBE": 0.77}, {"member": "NiSi(111)", "note": "SiOC(CH3)(CHC(CH3)(O))* moves an atom of the slab by 0.92 Å, so it doesn't simply lie on the face as that was cut.", "rev-vdW-DF2": 0.41, "r²SCAN+rVV10": 0.47, "optB88-vdW": 0.51, "RPBE": 0.51}, {"member": "NiSi₂(111)", "rev-vdW-DF2": 0.26, "r²SCAN+rVV10": 0.32, "optB88-vdW": 0.25, "RPBE": 0.3}, {"member": "PtSi(011)", "rev-vdW-DF2": 0.3, "r²SCAN+rVV10": 0.38, "optB88-vdW": 0.31, "RPBE": 0.42}, {"member": "ScSi(010)", "rev-vdW-DF2": 0.06, "r²SCAN+rVV10": 0.08, "optB88-vdW": 0.06, "RPBE": 0.02}], "agreement": {"margin": 0.05, "all methods but RPBE": {"on_each_member's_sign": {"agree": 11, "disagree": 0}, "on_each_pair's_order": {"agree": 42, "disagree": 5, "too_close_to_tell": 8}}, "all methods": {"on_each_member's_sign": {"agree": 10, "disagree": 0, "too_close_to_tell": 1}, "on_each_pair's_order": {"agree": 36, "disagree": 8, "too_close_to_tell": 11}}, "r²SCAN+rVV10 against rev-vdW-DF2": {"on_each_member's_sign": {"agree": 11, "disagree": 0}, "on_each_pair's_order": {"agree": 43, "disagree": 3, "too_close_to_tell": 9}, "mean_difference": 0.104, "mean_absolute_difference_as_percent_of_the_mean_size": 21.7, "mean_absolute_difference_in_changes_between_members_as_percent_of_their_mean_size": 29.2}, "optB88-vdW against rev-vdW-DF2": {"on_each_member's_sign": {"agree": 11, "disagree": 0}, "on_each_pair's_order": {"agree": 47, "disagree": 0, "too_close_to_tell": 8}, "mean_difference": -0.0182, "mean_absolute_difference_as_percent_of_the_mean_size": 8.0, "mean_absolute_difference_in_changes_between_members_as_percent_of_their_mean_size": 18.0}, "RPBE against rev-vdW-DF2": {"on_each_member's_sign": {"agree": 10, "disagree": 0, "too_close_to_tell": 1}, "on_each_pair's_order": {"agree": 37, "disagree": 6, "too_close_to_tell": 12}, "mean_difference": 0.0636, "mean_absolute_difference_as_percent_of_the_mean_size": 21.0, "mean_absolute_difference_in_changes_between_members_as_percent_of_their_mean_size": 52.8}}}]}